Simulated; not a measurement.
{"material": "amorphous Ca₀.₉Al₀.₁O₀.₉N₀.₁ on GaN", "family": "amorphous insulators on GaN and silicon carbide", "design": {"channel": "GaN", "host": "Ca", "guest": "Al", "share": 0.1, "nitrogen": 0.1}, "what": "band alignment of amorphous Ca₀.₉Al₀.₁O₀.₉N₀.₁ on GaN(0001)", "method": "The line-up is the mean of 10 stacks in r²SCAN, and the insulator's edges are the median of 6 vibrating cells in dielectric-dependent PBE0. All were quenched with the learned potential PET-MAD. The channel's edges are HSE06's, with spin–orbit coupling. The code is our DFT code, but for the channel's lattice and spin–orbit shift and the permittivity, which are VASP's. The interfaces are abrupt, with no interlayer. A stack has a gap if r²SCAN gives it over 0.3 eV at its one k-point. The others are averaged in, and the barriers are unsound if they are the majority. The optical permittivity is from r²SCAN in VASP.", "check_against_measurements": {"summary": "Barriers for holes were compared with 18 photoemission values from three groups, mostly of simple oxides on GaN. A change of insulator within one group's values was 0.63 eV off, against 1.03 eV for predicting no change, but among the metal oxides alone it was hardly better than predicting no change. Barriers for electrons failed the same check (1.6 eV off, no better than no change), and oxynitrides, the interface's own dipole and the other properties are unchecked.", "properties": {"barrier for holes": {"bar": "missed, with an error in a change of 0.63 eV, where 0.5 was allowed and predicting no change gives 1.03", "least_change_taken_as_resolved": "0.65 eV"}}, "failed": {"barrier for electrons": "an error in a change of 1.63 eV, against a bar of 0.50 and 1.60 for predicting no change"}}, "known_limit": "Against 12 measured cases on GaN and SiC, ten of this method's conduction edges were within about 0.8 eV, as often high as low. MgO's was about 3 eV too low, and that of an oxide of Al and Ti 1.5 eV too high. So a change in the barrier for electrons between insulators was no better than predicting none.", "caveats": ["By our own rule, a cell is partly crystallised if its cations' strongest Bragg peak is over half a perfect crystal's. Glassy ones have 0.15 to 0.4 of it, and some lie between.", "The hybrid's gaps of these glasses can miss those of real films by about 2 eV either way. Silica's is 9.9 eV against a measured 8.9 (Afanas'ev and Stesmans, 2000), and MgO's barriers on GaN are 2.3 eV for holes and 0.1 for electrons, against a measured 1.2 and 2.8 (Supardan and colleagues, 2019)."], "percent_of_stacks_with_a_gap": 30.0, "channel_gap_ev": 3.154, "values": {"electron_barrier_ev": null, "hole_barrier_ev": null, "insulator_gap_ev": 3.378}, "standard_errors_of_sampling": {"electron_barrier_ev": 0.16, "hole_barrier_ev": 0.251, "insulator_gap_ev": 0.201}, "partly_crystallised_but_counted_with_the_rest": {"stacks": "0 of 10", "cells_of_the_glass": "0 of 6"}, "definitions": "The barrier for holes is the channel's valence edge less the insulator's, and that for electrons is the insulator's conduction edge less the channel's. By our own rule, the glass's valence edge passes over one filled level for every 20 anions, which in oxides usually puts it 0.2 to 0.7 eV under the highest, and with nitrogen can put it further. Its conduction edge passes over up to as many empty levels that are spread over fewer than ten atoms.", "notes_on_the_results": {"why_null": "Most of this design's stacks have no gap, so charge can cross their interfaces and pin the line-up. The mean barriers are left null, as are those of each stack with no gap."}, "run_times": ["r²SCAN and HSE06 on the channel's crystal in our DFT code (4 atoms): 11 s on 16 vCPUs (Intel Xeon).", "melt, quench and vibrations of the glass with PET-MAD, 6 runs (116 atoms): 1,103 to 1,540 s each on 4 vCPUs (AMD EPYC, Intel Xeon).", "r²SCAN relaxation of the glass in our DFT code, 6 runs (116 atoms): 385 to 1,664 s each on 16 vCPUs (Intel Xeon).", "levels of the glass in our DFT code, once with HSE06 and twice with dielectric-dependent PBE0, 6 runs (116 atoms): 487 to 954 s each on 16 vCPUs (Intel Xeon).", "melt and quench of the insulator on the channel with PET-MAD, 10 runs (297 atoms): 513 to 1,358 s each on 16 vCPUs (AMD EPYC, Intel Xeon).", "r²SCAN relaxation of the stack in our DFT code, 10 runs (387 atoms): 1,039 to 2,640 s each on 16 vCPUs (Intel Xeon)."]}